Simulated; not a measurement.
{"formula": "SiC", "space_group": "R3m", "property": "shifts of the vibrations at Γ with pressure", "method": {"name": "harmonic modes at Γ, from force constants by perturbation theory in r²SCAN, in cells with 2% less and more volume, with the shape and atoms relaxed", "program": "The DFT code, with our own scripts for the modes and their slopes", "known_error": "In our tests on 14 insulators without moments, half of 62 measured slopes, all under 10 cm⁻¹ per GPa, were met within 0.4, and nine in ten within 1.1."}, "notes": ["A Grüneisen parameter is −d ln ν/d ln V, and a slope is that times the frequency over the bulk modulus, both at zero pressure and 0 K.", "Polar modes are taken at their transverse frequencies.", "In our tests, two codes' Grüneisen parameters differed by up to 0.15 for lines above 170 cm⁻¹, and mostly by up to 0.4 for those from 90 to 150, and none under 90 was compared.", "The remaining notes are on the crystal's structure and ground state.", "The gap in r²SCAN is typically 20 to 30% too narrow, by our tests."], "structure": {"cell": {"a": 3.078, "c": 37.775}, "sites": [["Si", "3a", 0, 0, 0], ["Si", "3a", 0, 0, 0.1334], ["Si", "3a", 0, 0, 0.2668], ["Si", "3a", 0, 0, 0.5334], ["Si", "3a", 0, 0, 0.7334], ["C", "3a", 0, 0, 0.05], ["C", "3a", 0, 0, 0.1833], ["C", "3a", 0, 0, 0.3167], ["C", "3a", 0, 0, 0.5835], ["C", "3a", 0, 0, 0.7835]], "relaxed_in": "r²SCAN", "starting_structure": "a calculated one from the Materials Project"}, "values": {"highest_mode_slope_cm-1_per_GPa": 4.4, "highest_mode_gruneisen_parameter": 1.07, "least_gruneisen_parameter_of_modes_from_50_cm-1": -0.02, "modes": [{"frequency_cm-1": 170, "symmetry": "E", "allowed_in": "Raman and infrared", "gruneisen_parameter": 0.13, "slope_cm-1_per_GPa": 0.1, "kinetic_energy_and_motion": "Si 72%, C 28%"}, {"frequency_cm-1": 175, "symmetry": "E", "allowed_in": "Raman and infrared", "gruneisen_parameter": 0.19, "slope_cm-1_per_GPa": 0.1, "kinetic_energy_and_motion": "Si 72%, C 28%"}, {"frequency_cm-1": 260, "symmetry": "E", "allowed_in": "Raman and infrared", "gruneisen_parameter": -0.02, "slope_cm-1_per_GPa": 0.0, "kinetic_energy_and_motion": "Si 74%, C 26%"}, {"frequency_cm-1": 262, "symmetry": "E", "allowed_in": "Raman and infrared", "gruneisen_parameter": 0.0, "slope_cm-1_per_GPa": 0.0, "kinetic_energy_and_motion": "Si 74%, C 26%"}, {"frequency_cm-1": 335, "symmetry": "A1", "allowed_in": "Raman and infrared", "gruneisen_parameter": 1.08, "slope_cm-1_per_GPa": 1.6, "kinetic_energy_and_motion": "Si 74%, C 26%"}, {"frequency_cm-1": 338, "symmetry": "A1", "allowed_in": "Raman and infrared", "gruneisen_parameter": 1.09, "slope_cm-1_per_GPa": 1.6, "kinetic_energy_and_motion": "Si 73%, C 27%"}, {"frequency_cm-1": 572, "symmetry": "A1", "allowed_in": "Raman and infrared", "gruneisen_parameter": 1.0, "slope_cm-1_per_GPa": 2.5, "kinetic_energy_and_motion": "Si 90%"}, {"frequency_cm-1": 576, "symmetry": "A1", "allowed_in": "Raman and infrared", "gruneisen_parameter": 1.0, "slope_cm-1_per_GPa": 2.5, "kinetic_energy_and_motion": "Si 90%"}, {"frequency_cm-1": 770, "symmetry": "E", "allowed_in": "Raman and infrared", "gruneisen_parameter": 1.3, "slope_cm-1_per_GPa": 4.4, "kinetic_energy_and_motion": "C 74%, Si 26%; stretches Si–C"}, {"frequency_cm-1": 772, "symmetry": "E", "allowed_in": "Raman and infrared", "gruneisen_parameter": 1.29, "slope_cm-1_per_GPa": 4.4, "kinetic_energy_and_motion": "C 74%, Si 26%; stretches Si–C"}, {"frequency_cm-1": 788, "symmetry": "E", "allowed_in": "Raman and infrared", "gruneisen_parameter": 1.2, "slope_cm-1_per_GPa": 4.2, "kinetic_energy_and_motion": "C 72%, Si 28%; stretches Si–C"}, {"frequency_cm-1": 788, "symmetry": "A1", "allowed_in": "Raman and infrared", "gruneisen_parameter": 1.13, "slope_cm-1_per_GPa": 3.9, "kinetic_energy_and_motion": "C 70%, Si 30%; stretches Si–C"}, {"frequency_cm-1": 790, "symmetry": "E", "allowed_in": "Raman and infrared", "gruneisen_parameter": 1.19, "slope_cm-1_per_GPa": 4.1, "kinetic_energy_and_motion": "C 72%, Si 28%; stretches Si–C"}, {"frequency_cm-1": 800, "symmetry": "E", "allowed_in": "Raman and infrared", "gruneisen_parameter": 1.13, "slope_cm-1_per_GPa": 4.0, "kinetic_energy_and_motion": "C 70%, Si 30%; stretches Si–C"}, {"frequency_cm-1": 866, "symmetry": "A1", "allowed_in": "Raman and infrared", "gruneisen_parameter": 1.11, "slope_cm-1_per_GPa": 4.2, "kinetic_energy_and_motion": "C 90%; stretches Si–C"}, {"frequency_cm-1": 867, "symmetry": "A1", "allowed_in": "Raman and infrared", "gruneisen_parameter": 1.11, "slope_cm-1_per_GPa": 4.2, "kinetic_energy_and_motion": "C 90%; stretches Si–C"}, {"frequency_cm-1": 939, "symmetry": "A1", "allowed_in": "Raman and infrared", "gruneisen_parameter": 1.08, "slope_cm-1_per_GPa": 4.5, "kinetic_energy_and_motion": "C 73%, Si 27%; stretches Si–C"}, {"frequency_cm-1": 945, "symmetry": "A1", "allowed_in": "Raman and infrared", "gruneisen_parameter": 1.07, "slope_cm-1_per_GPa": 4.4, "kinetic_energy_and_motion": "C 74%, Si 26%; stretches Si–C"}], "bulk_modulus_GPa": 228, "percent_change_of_axes_for_1_percent_of_volume": {"a": 0.33, "c": 0.33}}, "measured": ["Measured: bulk modulus 224 GPa (15R, XRD)."], "ground_state": {"method": "r²SCAN", "program": "dft", "energy_above_hull_meV_per_atom": 0, "magnetic_order": "none"}, "notes_on_the_results": {"notes": ["A separate calculation of its harmonic spectrum, by frozen waves, found no imaginary mode at its own wavevectors."]}, "run_times": {"this_property": ["r²SCAN relaxation in a fixed cell, 5 runs (10 atoms, 361 k-points): from 5 s (2 steps) to 12 s (4 steps) on 16 vCPUs (Intel Xeon), summing to 45 s.", "r²SCAN DFPT Γ-point phonons with their ground state, 3 runs (10 atoms, 121 k-points): 11 to 12 s each on 16 vCPUs (Intel Xeon), summing to 35 s.", "Together these used 21 vCPU-minutes."]}}